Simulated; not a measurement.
{"material": "amorphous Hf₀.₇Ga₀.₃O₁.₈₅ on SiGe₃", "family": "amorphous insulators on silicon, germanium and other cubic channels", "design": {"channel": "SiGe3", "host": "Hf", "guest": "Ga", "share": 0.3, "nitrogen": 0}, "what": "band alignment of amorphous Hf₀.₇Ga₀.₃O₁.₈₅ and SiGe₃(001), as the mean of 10 stacks", "method": "A stack is periodic, with two abrupt interfaces on SiGe₃(001), and has no native oxide, interlayer, hydrogen or fixed charge. The insulator has just enough extra anions to take the electrons of the faces' cut bonds. The channel is an unstrained, ordered cell of eight atoms, and not a random alloy. The insulator was melted and quenched between the faces by the learned potential PET-MAD, with every mass set to 25 u, under restraints that keep the channel whole, its back bonds free of anions, the anions apart and the film unpolarised. Then r²SCAN relaxed it for up to about eight steps at one k-point, with the channel's inner planes held, and lined up the two sides by the potentials at their atoms. The insulator's edges are medians over 6 cells of the glass alone, which PET-MAD quenched and r²SCAN relaxed. They are from PBE0 with 1/ε∞ of exact exchange, in one snapshot of PET-MAD's zero-point and 300 K vibrations. The channel's edges are HSE06's at r²SCAN's lattice, with the valence edge raised as spin–orbit coupling raises r²SCAN's. The code is our DFT code, but for the channel's lattice and spin–orbit shift and the glass's ε∞, which are VASP's. The optical permittivity is from r²SCAN in VASP.", "check_against_measurements": {"summary": "This method failed its check, against internal photoemission from one group on 12 channels and photoemission from seven groups on silicon. Between channels, a change in the insulator's conduction edge over the channel's valence edge was 0.68 eV off (root mean square), where 0.5 was allowed and predicting no change gives 0.70. A change of insulator was 0.69 eV off for electrons, against 0.64, and 0.87 for holes, against 0.92. Without silica, both were about twice as far off as predicting no change. Against internal photoemission, the conduction edges of insulators other than silica lay 0.5 eV too low on silicon, on average, and 0.5 eV too high on germanium. Barriers for holes were 0.7 eV too high on average, and Al₂O₃'s and HfO₂'s on silicon 0.9 to 2.3 eV too high. Nine of the alloy channels weren't compared, SiGe among them. The channel's gap, which the barrier for electrons subtracts, is unchecked, as are the density, the permittivity and the bonds.", "properties": {}}, "caveats": ["The potential feels no long-range field, and it sets where the ions near the interface end up, and so the interface's dipole. Melting eight pairs again in r²SCAN moved their mean barriers by up to 0.7 eV, and the standard errors leave that out.", "A stack has a gap if r²SCAN gives it over 0.3 eV at its one k-point. The others are averaged in, and the mean is unsound if they are the majority.", "By our own rule, a cell is partly crystallised if its cations' strongest Bragg peak is over half a perfect crystal's. Glassy ones have 0.15 to 0.4 of it, and some lie between.", "The hybrid's gaps of these glasses can miss those of real films by about 2 eV either way. Silica's is 9.9 eV against a measured 8.9 (Afanas'ev and Stesmans, 2000)."], "percent_of_stacks_with_a_gap": 90.0, "channel_gap_ev": 0.817, "values": {"electron_barrier_ev": 1.971, "hole_barrier_ev": 3.18, "insulator_gap_ev": 5.968, "density_g_cm3": 7.637, "optical_permittivity": 3.803}, "standard_errors_of_sampling": {"electron_barrier_ev": 0.102, "hole_barrier_ev": 0.104, "insulator_gap_ev": 0.044, "density_g_cm3": 0.158, "optical_permittivity": 0.073}, "standard_deviation_between_stacks_ev": 0.266, "with_the_glass_edges_from": {"r2scan": {"electron_barrier_ev": 1.275, "hole_barrier_ev": 2.152}, "hse06": {"electron_barrier_ev": 1.64, "hole_barrier_ev": 2.873}, "dielectric_dependent_pbe0_at_rest": {"electron_barrier_ev": 2.03, "hole_barrier_ev": 3.345}}, "partly_crystallised_but_counted_with_the_rest": {"stacks": "0 of 10", "cells_of_the_glass": "0 of 6"}, "definitions": "The barrier for holes is the channel's valence edge less the insulator's, and that for electrons is the insulator's conduction edge less the channel's. By our own rule, the glass's valence edge passes over one filled level for every 20 anions, which in oxides usually puts it 0.2 to 0.7 eV under the highest, and with nitrogen can put it further. Its conduction edge passes over up to as many empty levels that are spread over fewer than ten atoms.", "run_times": ["r²SCAN and HSE06 on the channel's crystal in our DFT code (8 atoms): 227 s on 16 vCPUs (AMD EPYC).", "melt, quench and vibrations of the glass with PET-MAD, 6 runs (114 atoms): 1,248 to 3,515 s each on 4 vCPUs (AMD EPYC, Intel Xeon).", "r²SCAN relaxation of the glass in our DFT code, 6 runs (114 atoms): 141 to 385 s each on 16 vCPUs (AMD EPYC).", "levels of the glass in our DFT code, once with HSE06 and twice with dielectric-dependent PBE0, 6 runs (114 atoms): 635 to 1,113 s each on 16 vCPUs (AMD EPYC, Intel Xeon).", "melt and quench of the insulator on the channel with PET-MAD, 10 runs (235 atoms): 595 to 1,484 s each on 16 vCPUs (AMD EPYC, Intel Xeon).", "r²SCAN relaxation of the stack in our DFT code, 10 runs (235 atoms): 213 to 1,477 s each on 16 vCPUs (AMD EPYC, Intel Xeon)."]}